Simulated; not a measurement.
{"formula": "Bi2Cu2O2TeSe", "space_group": "P4mm", "property": "band gap", "method": {"name": "HSE06, without phonons or spin–orbit coupling, but for the values that name the coupling", "program": "dft", "known_error": "In our tests on 56 compounds of Tl, Pb or Bi, HSE06 without spin–orbit coupling missed the measured gap by 0.5 eV on average, and was usually too wide."}, "notes": ["The change that spin–orbit coupling makes to the gap is from HSE06 made self-consistent with it.", "The gap with the coupling is the one to compare with measurement.", "In our tests on 16 gaps under 4 eV, HSE06 with the coupling was 0.2 eV narrower than measured on average, and it can be 1 eV narrower in an ionic crystal."], "caution": "Some of these results are doubtful; see the notes after them.", "values": {"band_gap_eV": 0.53, "gap_type": "indirect", "valence_top_at": "X", "conduction_bottom_at": "Z", "least_direct_gap_eV": 0.76, "least_direct_gap_at": "Z", "band_gap_with_spin_orbit_eV": 0.25, "gap_type_with_spin_orbit": "indirect, but nearly direct", "least_direct_gap_with_spin_orbit_eV": 0.28}, "structure": {"cell": {"a": 3.973, "c": 9.343}, "sites": [["Bi", "1a", 0, 0, 0], ["Bi", "1b", 0.5, 0.5, 0.2642], ["Cu", "2c", 0.5, 0, 0.6536], ["O", "2c", 0.5, 0, 0.1286], ["Te", "1a", 0, 0, 0.4628], ["Se", "1b", 0.5, 0.5, 0.8128]], "relaxed_in": "r²SCAN", "starting_structure": "a calculated one from the Open Quantum Materials Database"}, "ground_state": {"method": "r²SCAN", "program": "dft", "energy_above_hull_meV_per_atom": 24, "band_gap_eV": 0.18, "band_gap_with_spin_orbit_eV": 0.0, "magnetic_order": "none"}, "notes_on_the_results": {"notes": ["In so narrow a gap the coupling may have inverted the bands, which this calculation doesn't check."]}, "run_times": {"this_property": ["HSE06 single point with band energies, 2 runs (8 atoms, 147 k-points): 33 s (bands at 6 k-points) and 1.9 min (bands at 5 k-points) on 16 vCPUs.", "HSE06 single point (8 atoms, 147 k-points): 32 s on 16 vCPUs (AMD EPYC).", "HSE06+SOC single point with band energies, 3 runs (8 atoms, 147 k-points): from 3.4 min (bands at 3 k-points) to 4.3 min (bands at 5 k-points) on 32 vCPUs (AMD EPYC), summing to 12 min.", "Together these used 7.0 vCPU-hours."]}}